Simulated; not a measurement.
{"what": "The passage of one Zn atom through graphene with a six-atom hole (one ring) whose 6 rim atoms each carry one F.", "series": ["Metals through graphene with a six-atom hole (one ring) whose 6 rim atoms each carry one F (the metal changes)", "Zn through openings in graphene (the opening changes)"], "method": "Plane-wave PAW DFT in our DFT code, with a smooth cutoff about 570 eV, Gaussian smearing of 0.05 eV, a dipole correction and a search for lower electronic states at each minimum and top. Structures, and every value that names no other method, are from r²SCAN+rVV10 on a shifted 2×2 k-mesh, at its own lattice constant. The values of HSE06+rVV10, rev-vdW-DF2, RPBE are single points at those structures, and not their own minima or saddles. HSE06's rVV10 has our DFT code's own fitted damping. RPBE has no dispersion. Each value under energies includes the change that r²SCAN+rVV10 gave on a shifted 4×4 k-mesh. The periodic cell is neutral, with one guest, and the sheet free-standing, with no substrate, metal film or field. Energies are static, with no zero-point or thermal terms, and with collinear spin and no spin–orbit coupling.", "search": "The learned potential PET-MAD-S 1.6 proposed the structures: it dropped the atom on up to ten spots of each face (or of one, where they're alike) and put it at 16 random places in the sheet, all within 2.3 Å of the defect's middle, and relaxed 4 ways through, of which 1 had its minima relaxed in DFT. The minima and tops given here were then relaxed in r²SCAN+rVV10, with every atom free and the cell fixed, the tops by a climbing elastic band. The atom was also dropped into the widest channel in r²SCAN+rVV10 itself. The path is the lowest over all those hops, which may be joined through copies by symmetry. Hops that looked far lower than the highest weren't climbed. No path was tried on which the atom stays behind in place of one of the sheet's, so a lower route may exist.", "lab_check": "The barriers are unchecked, as we found no measured one for a metal's passage through a known opening. Against related measurements, mostly on supported sheets or bulk crystals, r²SCAN+rVV10 missed two of our marks. Taking a top under the free atom's energy plus 0.3 eV as passable, it gave 4 of 5 reported outcomes (3 of them inferred with DFT's help), but not the only one that was blocked, Au at bilayer silica. For K on graphene it gave a binding 46% (0.46 eV) stronger, and a height just over 7% lower, than those on graphite, against marks of 25% and 7%. It met our marks on 6 bond lengths in graphene's holes (1.2% off on average; 4 are EXAFS fits of N-doped carbon powders) and on adatoms' sites and magnetism (5 of 6 right, but not Co's site).", "known_errors": "The search can miss a lower path or minimum. A second one, with other random starts and twice the effort, moved 5 of 58 random cases' barriers by over 0.1 eV: one down by 0.4 eV (53%), and four up by 8 to 14%. Another learned potential led DFT to a barrier over 0.1 eV lower in 2 of 27 (by 4 to 5%), and to such a deeper minimum in 1 of 28 (by 7% of its binding). Cells about twice as large moved 10 barriers by 0.05 eV on average (1.5% of their mean, but 45% of the smallest), and their binding energies by up to 7%, though the cases that depend most on the k-mesh weren't among them. In 4 cases VASP, on the same structures, differed by up to 0.02 eV in the barrier (at most 8%) and up to 0.13 eV in the binding energy (29% of that one).", "definitions": "A minimum counts if the guest has pulled none of the sheet's atoms from its place and lies within 3.1 Å of the defect's axis, or else only where no other was found. A landing is the lowest such one that an atom dropped from that side relaxed into, which can lie within the sheet, or at which the proposed paths stopped at over 0.5 Å from the middle on that side, if the way from there has the same top. A barrier is the path's top over that landing, so it leaves out the energy to get away again afterwards. The binding energy is the free atom's and the empty sheet's, less that of the deepest minimum that counts, which needn't lie on the path. A height is over the sheet's middle plane, as that lies about the atom. The solid metal is hcp Zn.", "empty_sheet": {"cell": "C66F6", "unstrained_lattice_constant_A": 2.455, "faces_are_alike": true, "widest_straight_channel_radius_to_the_nuclei_A": 1.74, "buckling_A": 0.48, "cell_moment_muB": {"r²SCAN+rVV10": 0.0, "HSE06+rVV10": 0.0, "rev-vdW-DF2": 0.0, "RPBE": 0.0}, "work_function_of_the_upper_face_eV": 4.32, "about": "This is the lowest form that was found from starts near the plain cut. One whose atoms have hopped to other sites could be lower.", "largest_move_as_the_opening_relaxed_A": 0.26}, "free_atom_moment_muB": {"r²SCAN+rVV10": 0.0, "HSE06+rVV10": 0.0, "rev-vdW-DF2": 0.0, "RPBE": 0.0}, "outcome": "A trap lies on the path, out of which the atom has to climb about 4.3 eV in r²SCAN+rVV10, more than the barrier from above.", "energies": {"barrier_from_above_eV": {"r²SCAN+rVV10": 2.9, "HSE06+rVV10": 3.42, "rev-vdW-DF2": 3.53, "RPBE": 4.19}, "binding_energy_eV": {"r²SCAN+rVV10": 0.08, "HSE06+rVV10": 0.1, "rev-vdW-DF2": 0.08, "RPBE": -0.04}, "top_over_the_free_atom_eV": {"r²SCAN+rVV10": 2.82, "HSE06+rVV10": 3.32, "rev-vdW-DF2": 3.45, "RPBE": 4.24}, "deepest_minimum_over_the_solid_metal_eV": {"r²SCAN+rVV10": 1.6}, "top_over_the_solid_metal_eV": {"r²SCAN+rVV10": 4.5}, "deepest_minimum_over_an_adatom_on_the_perfect_sheet_eV": {"r²SCAN+rVV10": 0.06, "HSE06+rVV10": 0.06, "rev-vdW-DF2": 0.05, "RPBE": -0.05}, "top_over_an_adatom_on_the_perfect_sheet_eV": {"r²SCAN+rVV10": 2.96, "HSE06+rVV10": 3.47, "rev-vdW-DF2": 3.58, "RPBE": 4.14}}, "agreement": {"barrier_from_above": "The 4 functionals span 1.29 eV (44% of r²SCAN+rVV10's value), and agree on the sign.", "binding_energy": "The 4 functionals span 0.14 eV, and differ in sign.", "top_over_the_free_atom": "The 4 functionals span 1.42 eV (50% of r²SCAN+rVV10's value), and agree on the sign."}, "landing_from_above": {"height_A": 3.73, "nearest_neighbours_A": {"F": [3.35, 3.37, 3.48]}, "guest_hirshfeld_moment_muB": 0.0, "guest_bader_charge_e": 0.03, "largest_move_of_a_sheet_atom_A": 0.02, "cell_moment_muB": {"r²SCAN+rVV10": 0.0, "HSE06+rVV10": 0.0, "rev-vdW-DF2": 0.0, "RPBE": 0.0}, "work_function_of_the_upper_face_eV": 4.41}, "top_of_the_path": {"height_A": 0.57, "nearest_neighbours_A": {"F": [2.0, 2.0, 2.0, 2.08, 2.09, 2.09]}, "guest_hirshfeld_moment_muB": 0.19, "guest_bader_charge_e": 1.38, "largest_move_of_a_sheet_atom_A": 0.52, "cell_moment_muB": {"r²SCAN+rVV10": 0.32, "HSE06+rVV10": 0.03, "rev-vdW-DF2": 0.47, "RPBE": 0.4}, "about_the_moments": "On the finer k-mesh r²SCAN+rVV10 gives the cell 0.55 μB, so these moments, and the splitting of any levels, come partly from the coarser one.", "work_function_of_the_upper_face_eV": 3.48, "energy_of_bending_the_sheet_alone_eV": 0.96}, "lower_minimum_with_an_atom_of_the_sheet_out_of_its_place": {"under_the_deepest_that_counts_eV": 1.37, "height_A": 1.04, "from_the_axis_A": 1.39, "nearest_neighbours_A": {"F": [1.74], "C": [1.9]}, "sheet_bonds_opened": ["C–F from 1.33 to 3.59 Å"]}, "lower_minimum_away_from_the_opening": {"under_the_deepest_that_counts_eV": 0.06, "height_A": 3.28, "from_the_axis_A": 3.74, "nearest_neighbours_A": {"C": [3.51, 3.52, 3.61, 3.62, 3.62, 3.69]}}, "path": {"about": "From above to below, in r²SCAN+rVV10, without the finer mesh. Energies count from the landing from above, and the images' include the smearing's entropy.", "steps": [{"minimum_eV": 0.0, "height_A": 3.73, "nearest_neighbours_A": {"F": [3.35, 3.37, 3.48]}}, {"hop": "climbed", "top_eV": 2.96, "images_height_A": [3.73, 3.08, 1.78, 0.57, 0.09, 0.16, -0.0], "images_eV": [0.0, 0.17, 1.71, 2.95, 2.72, 1.24, 2.72], "images_cell_moment_muB": [0.0, 0.0, 0.1, 0.3, 0.0, 0.0, 0.0], "its_dips_relaxed": [{"minimum_eV": -1.37, "height_A": 1.04, "nearest_neighbours_A": {"F": [1.74], "C": [1.9]}}]}, {"minimum_eV": 2.72, "height_A": -0.0, "nearest_neighbours_A": {"F": [1.98, 1.98, 1.98, 1.98, 1.98, 1.98]}}, {"hop": "a copy of another by symmetry", "top_eV": 2.96, "images_height_A": [0.0, -0.16, -0.09, -0.57, -1.78, -3.08, -3.73], "images_eV": [2.72, 1.24, 2.72, 2.95, 1.71, 0.17, 0.0], "images_cell_moment_muB": [0.0, 0.0, 0.0, 0.3, 0.1, 0.0, 0.0], "its_dips_relaxed": [{"minimum_eV": -1.37, "height_A": -1.04, "nearest_neighbours_A": {"F": [1.74], "C": [1.9]}}]}, {"minimum_eV": 0.0, "height_A": -3.73, "nearest_neighbours_A": {"F": [3.35, 3.37, 3.48]}}], "crosses_this_far_from_the_axis_A": 0.0}, "structures": {"about": "Cartesian positions in Å, from r²SCAN+rVV10, of the guest and of 24 of the sheet's atoms about its way.", "cell": [[14.728, 0.0, 0.0], [-7.364, 12.755, 0.0], [0.0, 0.0, 14.0]], "empty": ["C -1.23 3.56 0.01", "C 0.00 2.94 0.24", "C 2.47 -2.84 0.01", "C 2.54 -1.47 0.24", "C 2.54 1.47 -0.24", "C 3.69 0.72 -0.01", "C 1.23 3.56 0.01", "C 2.47 2.84 -0.01", "C 3.69 -0.72 0.01", "C -3.69 0.72 -0.01", "C -2.47 -2.84 0.01", "C -1.23 -3.56 -0.01", "C -3.69 -0.72 0.01", "C -2.54 -1.47 0.24", "C -2.54 1.47 -0.24", "C -2.47 2.84 -0.01", "C 0.00 -2.94 -0.24", "C 1.23 -3.56 -0.01", "F -1.50 -0.87 0.82", "F -1.50 0.87 -0.82", "F 0.00 1.74 0.82", "F 1.50 0.87 -0.82", "F 1.50 -0.87 0.82", "F 0.00 -1.74 -0.82"], "landing_from_above": ["Zn 0.15 0.06 3.72", "C -1.23 3.56 0.01", "C 0.00 2.94 0.24", "C 2.47 -2.84 0.00", "C 2.54 -1.47 0.23", "C 2.55 1.47 -0.24", "C 3.69 0.72 -0.01", "C 1.23 3.56 0.01", "C 2.47 2.84 0.00", "C 3.69 -0.72 0.00", "C -3.69 0.72 -0.01", "C -2.47 -2.84 0.01", "C -1.23 -3.56 -0.01", "C -3.69 -0.72 0.01", "C -2.54 -1.47 0.23", "C -2.55 1.47 -0.25", "C -2.47 2.84 -0.01", "C 0.00 -2.94 -0.25", "C 1.23 -3.56 -0.02", "F -1.50 -0.87 0.80", "F -1.51 0.87 -0.83", "F 0.00 1.73 0.80", "F 1.51 0.87 -0.83", "F 1.50 -0.87 0.80", "F 0.00 -1.74 -0.84"], "top_of_the_path": ["Zn 0.01 0.00 0.86", "C -1.24 3.58 0.07", "C 0.00 3.04 0.37", "C 2.49 -2.86 0.09", "C 2.64 -1.52 0.39", "C 2.55 1.47 0.00", "C 3.70 0.71 0.10", "C 1.23 3.58 0.08", "C 2.46 2.85 0.09", "C 3.72 -0.72 0.09", "C -3.70 0.71 0.08", "C -2.49 -2.86 0.09", "C -1.24 -3.56 0.10", "C -3.72 -0.72 0.07", "C -2.63 -1.52 0.37", "C -2.55 1.47 -0.03", "C -2.46 2.85 0.07", "C 0.00 -2.94 0.00", "C 1.24 -3.56 0.10", "F -1.69 -0.97 1.28", "F -1.40 0.81 -0.46", "F -0.01 1.95 1.28", "F 1.40 0.81 -0.46", "F 1.69 -0.98 1.29", "F 0.00 -1.62 -0.46"]}, "run_times": ["relaxation with r²SCAN+rVV10 in our DFT code (2 atoms): 4 s on 8 vCPUs (AMD EPYC).", "starting structures, relaxed by the learned potential PET-MAD-S 1.6 (72 atoms): 56 s on 4 vCPUs (AMD EPYC).", "r²SCAN+rVV10 relaxations in our DFT code, with searches for lower electronic states, 19 runs (72 to 73 atoms): 156 to 1,429 s each on 16 vCPUs (AMD EPYC, Intel Xeon).", "a search for resting places and paths, by the learned potential PET-MAD-S 1.6 (73 atoms): 1,534 s on 8 vCPUs (Intel Xeon).", "r²SCAN+rVV10 climbing elastic band in our DFT code, with a search for lower electronic states at its top, 2 runs (73 atoms): 1,085 to 2,367 s each on 16 vCPUs (AMD EPYC, Intel Xeon).", "single points in our DFT code, with searches for lower electronic states, by r²SCAN+rVV10, rev-vdW-DF2, RPBE, 4 runs (1 to 73 atoms): 36 to 1,091 s each on 16 vCPUs (AMD EPYC, AMD EPYC 9755).", "HSE06+rVV10 single point in our DFT code, started from r²SCAN+rVV10's, with searches for lower electronic states, 3 runs (72 to 73 atoms): 41 to 48 s each on one H100.", "single points in our DFT code, with searches for lower electronic states, by r²SCAN+rVV10 (72 atoms): 228 s on 16 vCPUs (AMD EPYC).", "HSE06+rVV10 single point in our DFT code, started from r²SCAN+rVV10's, with searches for lower electronic states (1 atoms): 15 s on one H200.", "r²SCAN+rVV10 relaxation of the solid metal in our DFT code (2 atoms): 17 s on 8 vCPUs (AMD EPYC)."]}